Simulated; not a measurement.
{"formula": "Ni3AgO", "space_group": "Pm-3m", "property": "Bader charges", "method": {"name": "r²SCAN, with Bader's analysis of the density", "program": "our DFT code", "known_error": "In our tests on over 100 crystals, our DFT code's and VASP's mean charges of an element differed by 0.01 e in the median, and by about 0.3 e at most, in perchlorates, where our DFT code's match a calculation with all the electrons."}, "notes": ["A Bader charge is not an oxidation state: in a salt it's usually smaller, and in an alloy it also counts how the atoms share the space.", "Our own script averages the atoms' charges, and gives any maximum of the density on a bond between two like atoms of a non-metal or metalloid to those atoms.", "Electrons between the atoms, as in an electride, count as an atom's unless the density has a maximum there."], "caution": "The crystal's structure or ground state is in some doubt; see the notes after the results.", "values": {"mean_charges_e": {"Ni": 0.45, "Ag": -0.21, "O": -1.13}, "mean_basin_volumes_Å3": {"Ni": 10.8, "Ag": 16.7, "O": 7.7}}, "structure": {"cell": {"a": 3.842}, "sites": [["Ni", "3c", 0, 0.5, 0.5], ["Ag", "1a", 0, 0, 0], ["O", "1b", 0.5, 0.5, 0.5]], "relaxed_in": "r²SCAN", "starting_structure": "a calculated one from the Alexandria database"}, "ground_state": {"method": "r²SCAN", "program": "our DFT code", "energy_above_hull_meV_per_atom": 305, "magnetic_order": "antiferromagnetic"}, "notes_on_the_results": {"notes": ["The remaining notes are on the crystal's structure and ground state.", "DFT often gives a metal weak moments that the real one lacks, so this one's may not be real.", "In its magnetic order, a distortion strains the crystal by up to 1.9%, which is averaged out in the structure that is given."]}, "run_times": {"this_property": ["Our DFT code, r²SCAN single point with Bader charges (10 atoms, 9×9×9 k-mesh, spin-polarised): 43 s on 16 vCPUs (AMD EPYC)."]}}